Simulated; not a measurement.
{"material": "amorphous Al₇₉Zr₂₁ oxide", "family": "amorphous high-κ oxides", "design": {"base": "Al", "second": "Zr", "second_percent": 21, "third": null, "third_percent": 0, "fourth": null, "fourth_percent": 0, "nitrogen": 0}, "nominal_atomic_percent": {"Al": 30.33, "O": 61.61, "Zr": 8.06}, "method": "One cell of this glass, which learned potentials quenched from the melt and DFT then relaxed. One cell's values scatter about the glass's. Springs kept the hot anions from pairing. So fast a quench leaves more disorder than a real glass has, and the composition may really crystallise or unmix. VASP then calculated the cells in r²SCAN+rVV10 at one k-point, without spin. A cell counts as relaxed if no force is over 0.15 eV/Å. A learned potential proposes how the ions follow a strain or a field, and directions in which it slides are pinned. That can leave one cell's modulus a fifth too high. The moduli are Voigt's averages, an upper bound. Neighbours are counted within 1.32 times the cation's usual distance to its three nearest anions, and their means are over the cations. The mean bond length averages each kind of bond's median. The formation energy is from the elements' crystals and molecules, whose runs had their own cutoff and k-meshes, with no correction. The electrons' responses are plain r²SCAN's. The spectrum is of independent electrons on a finer mesh, with the empty bands raised by HSE06's shift. Tauc's line is fitted where α is 30,000 to 200,000 per cm, and no gap is given where it ends well below the cells' lowest transitions. The index is at 633 nm, from ε∞ in a finite field, with that spectrum's dispersion.", "check_against_measurements": {"summary": "Against measurements on dense films and bulk glasses of oxides and oxynitrides, this method's mean error, and its root-mean-square error in a change, were: density 1% low and 5% (45 cases); Young's modulus 18% low and 21% (29 cases); index 1% high and 3% (34 cases); dielectric constant κ 3% low and 37% (76 cases); Tauc gap 13% low and 23% (31 cases, and 1 with no value). Over amorphous materials of all sorts, they were 1% high and 2% for 50 bond lengths, and 1% high and 13% for 53 coordination numbers. No formation energy or thermal conductivity was compared.", "properties": {"density": {"bar": "met", "least_change_taken_as_resolved": "12%"}, "Young's modulus": {"bar": "missed, with an error in a change of 21% (23% among films), against a bar of 11% and 64% for predicting no change", "least_change_taken_as_resolved": "26%"}, "refractive index": {"bar": "missed, with an error in a change of 4.1% among films, against a bar of 3.5% and 19% for predicting no change", "least_change_taken_as_resolved": "7%"}, "dielectric constant κ": {"bar": "missed, with an error in a change of 37% (45% among films), against a bar of 15% and 90% for predicting no change", "least_change_taken_as_resolved": "57%"}, "Tauc gap": {"bar": "missed, with an error in a change of 23%, against a bar of 9% and 39% for predicting no change", "least_change_taken_as_resolved": "26%"}, "mean bond length": {"bar": "missed, with an error in a change of 2.7% among films, against a bar of 2% and 22% for predicting no change", "least_change_taken_as_resolved": "4%"}, "mean coordination number": {"bar": "missed, with an error in a change of 13% (15% among films), against a bar of 10% and 69% for predicting no change", "least_change_taken_as_resolved": "17%"}}}, "atoms_in_the_cell": {"Al": 30, "O": 61, "Zr": 8}, "density_g_per_cm3": 3.802, "youngs_modulus_gpa": 119.761, "mean_coordination": 5.105, "mean_bond_length_angstrom": 1.904, "formation_energy_ev_per_atom": -3.303, "static_dielectric_constant": 12.246, "refractive_index": 1.815, "tauc_gap_ev": 5.381, "bulk_modulus_gpa": 106.151, "shear_modulus_gpa": 45.642, "electronic_dielectric_constant": 3.224, "hse06_gap_between_levels_at_gamma_ev": 5.112, "failures": [], "structure_from_the_learned_potential": {"cubic_cell_side_angstrom": 10.343, "positions_angstrom": {"Al": [[7.482, 6.895, 9.191], [9.925, 5.19, 9.687], [5.812, 6.325, 4.129], [7.438, 3.223, 8.122], [7.326, 8.209, 2.066], [2.247, 3.296, 4.832], [3.09, 7.2, 2.8], [2.967, 9.015, 9.212], [9.927, 3.612, 4.4], [1.353, 1.321, 10.03], [1.06, 0.009, 4.969], [3.882, 7.636, 5.976], [4.662, 6.812, 8.622], [4.7, 3.166, 6.872], [0.053, 7.912, 2.771], [7.996, 0.24, 0.172], [9.233, 5.469, 7.004], [7.909, 0.682, 3.009], [7.24, 3.838, 5.128], [1.904, 6.84, 7.818], [6.482, 7.751, 6.812], [3.867, 10.309, 6.85], [5.775, 8.767, 10.297], [10.232, 8.316, 9.927], [4.512, 10.007, 2.54], [0.673, 1.717, 2.872], [1.697, 9.879, 1.663], [1.044, 6.3, 4.972], [5.907, 4.351, 0.188], [8.023, 5.596, 2.295]], "O": [[1.666, 0.34, 3.277], [9.333, 6.861, 9.592], [2.586, 2.548, 10.21], [4.198, 7.12, 4.211], [8.73, 1.833, 10.185], [3.855, 0.215, 8.605], [6.536, 6.601, 2.56], [0.585, 1.066, 1.22], [6.296, 0.138, 9.963], [3.268, 3.177, 3.391], [7.598, 9.831, 4.225], [3.133, 5.722, 8.583], [0.534, 8.544, 1.242], [6.362, 3.779, 6.771], [3.112, 8.9, 2.315], [5.084, 0.683, 3.87], [0.84, 2.128, 4.774], [9.257, 1.806, 3.189], [0.596, 5.467, 7.826], [0.732, 1.791, 8.444], [8.296, 9.82, 1.75], [5.082, 6.568, 6.78], [8.555, 4.36, 3.505], [4.288, 1.091, 1.509], [4.861, 1.442, 6.502], [10.322, 9.043, 4.11], [6.131, 8.05, 8.559], [6.984, 7.295, 5.094], [8.739, 4.376, 8.544], [4.169, 8.016, 10.069], [9.169, 4.965, 0.967], [5.989, 5.752, 9.505], [1.313, 8.11, 8.93], [3.392, 8.145, 7.696], [1.041, 4.594, 4.781], [5.833, 4.53, 4.249], [4.58, 3.539, 1.04], [1.173, 4.546, 10.171], [4.143, 3.184, 8.529], [3.165, 5.811, 1.771], [5.081, 9.165, 6.083], [8.894, 4.028, 5.894], [6.959, 2.167, 4.549], [6.389, 2.945, 9.528], [7.824, 1.643, 7.327], [10.071, 10.145, 6.226], [5.748, 9.034, 1.846], [2.472, 10.09, 5.901], [6.982, 1.756, 1.945], [7.612, 9.33, 6.745], [8.813, 7.243, 2.74], [0.673, 3.435, 2.424], [6.967, 4.242, 1.571], [3.046, 3.569, 6.345], [7.909, 6.65, 7.435], [2.233, 6.88, 6.051], [9.832, 6.682, 5.673], [7.303, 7.87, 0.328], [9.234, 9.717, 9.408], [1.391, 6.949, 3.379], [2.178, 10.133, 10.318]], "Zr": [[2.242, 3.892, 8.494], [5.328, 2.576, 2.947], [8.693, 3.026, 1.461], [4.722, 1.653, 9.935], [2.498, 4.037, 1.504], [9.467, 0.687, 7.851], [8.756, 8.431, 5.321], [6.477, 0.467, 5.684]]}}, "structure_relaxed_by_dft": {"cubic_cell_side_angstrom": 10.318, "positions_angstrom": {"Al": [[7.467, 6.881, 9.169], [9.902, 5.176, 9.664], [5.789, 6.306, 4.134], [7.421, 3.219, 8.098], [7.306, 8.197, 2.075], [2.237, 3.281, 4.821], [3.086, 7.186, 2.774], [2.959, 8.991, 9.188], [9.9, 3.588, 4.379], [1.342, 1.327, 9.995], [1.059, 0.0, 4.957], [3.864, 7.631, 5.955], [4.646, 6.794, 8.597], [4.693, 3.175, 6.841], [0.048, 7.894, 2.766], [7.978, 0.246, 0.192], [9.215, 5.453, 6.984], [7.861, 0.706, 3.035], [7.243, 3.825, 5.094], [1.902, 6.815, 7.802], [6.468, 7.736, 6.796], [3.86, 10.286, 6.825], [5.76, 8.741, 10.278], [10.209, 8.295, 9.908], [4.493, 9.991, 2.543], [0.668, 1.712, 2.871], [1.693, 9.866, 1.65], [1.047, 6.276, 4.953], [5.891, 4.34, 0.184], [7.993, 5.581, 2.295]], "O": [[1.668, 0.339, 3.268], [9.311, 6.843, 9.571], [2.582, 2.54, 10.175], [4.182, 7.114, 4.195], [8.724, 1.83, 10.134], [3.845, 0.214, 8.577], [6.51, 6.586, 2.565], [0.583, 1.084, 1.216], [6.286, 0.135, 9.936], [3.256, 3.168, 3.381], [7.574, 9.803, 4.231], [3.127, 5.702, 8.569], [0.526, 8.531, 1.241], [6.357, 3.774, 6.742], [3.102, 8.883, 2.298], [5.082, 0.694, 3.861], [0.845, 2.105, 4.777], [9.234, 1.81, 3.199], [0.594, 5.453, 7.811], [0.733, 1.799, 8.404], [8.275, 9.81, 1.773], [5.07, 6.551, 6.748], [8.511, 4.351, 3.52], [4.263, 1.088, 1.502], [4.839, 1.45, 6.476], [10.296, 9.022, 4.104], [6.112, 8.03, 8.541], [6.971, 7.279, 5.079], [8.713, 4.369, 8.525], [4.155, 7.995, 10.057], [9.146, 4.958, 0.973], [5.978, 5.735, 9.473], [1.308, 8.088, 8.901], [3.395, 8.11, 7.686], [1.035, 4.573, 4.765], [5.805, 4.504, 4.236], [4.568, 3.529, 1.037], [1.161, 4.519, 10.151], [4.141, 3.172, 8.499], [3.155, 5.799, 1.747], [5.084, 9.145, 6.077], [8.886, 4.003, 5.891], [6.969, 2.149, 4.517], [6.381, 2.935, 9.505], [7.784, 1.636, 7.303], [10.059, 10.118, 6.226], [5.732, 9.021, 1.849], [2.482, 10.002, 5.866], [6.97, 1.757, 1.917], [7.601, 9.309, 6.747], [8.789, 7.219, 2.735], [0.654, 3.434, 2.434], [6.949, 4.232, 1.566], [3.04, 3.575, 6.325], [7.899, 6.639, 7.416], [2.227, 6.857, 6.038], [9.809, 6.654, 5.651], [7.292, 7.854, 0.335], [9.214, 9.693, 9.401], [1.391, 6.933, 3.365], [2.153, 10.11, 10.275]], "Zr": [[2.236, 3.867, 8.461], [5.308, 2.59, 2.941], [8.678, 3.012, 1.447], [4.718, 1.644, 9.91], [2.479, 4.024, 1.488], [9.432, 0.687, 7.842], [8.742, 8.408, 5.319], [6.475, 0.471, 5.695]]}}, "run_times": ["melt and quench on the learned potential PET-MAD-S 1.6, 6 runs (99 atoms): 5,628 to 5,799 s each on 4 vCPUs (Intel Xeon).", "r²SCAN+rVV10 relaxation in VASP, 6 runs (99 atoms): 194 to 523 s each on 16 vCPUs (AMD EPYC, Intel Xeon).", "r²SCAN response to a field in VASP, 4 runs (99 atoms): 640 to 1,394 s each on 16 vCPUs (AMD EPYC, Intel Xeon).", "r²SCAN+rVV10 force constants in VASP, 4 runs (99 atoms): 351 to 1,020 s each on 16 vCPUs (AMD EPYC, Intel Xeon).", "r²SCAN+rVV10 elastic constants in VASP, 6 runs (99 atoms): 531 to 881 s each on 16 vCPUs (AMD EPYC, Intel Xeon).", "HSE06 levels in VASP, 4 runs (99 atoms): 142 to 702 s each on 16 vCPUs (AMD EPYC).", "r²SCAN optical spectrum in VASP, 4 runs (99 atoms): 348 to 599 s each on 16 vCPUs (AMD EPYC, Intel Xeon)."]}